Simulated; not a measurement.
{"material": "amorphous Zr₀.₉Hf₀.₁O₁.₇₁N₀.₁₉ on AlGaAs₂", "family": "amorphous insulators on silicon, germanium and other cubic channels", "design": {"channel": "AlGaAs2", "host": "Zr", "guest": "Hf", "share": 0.1, "nitrogen": 0.1}, "what": "band alignment of amorphous Zr₀.₉Hf₀.₁O₁.₇₁N₀.₁₉ and AlGaAs₂(001), as the mean of 10 stacks", "method": "A stack is periodic, with two abrupt interfaces on AlGaAs₂(001), and has no native oxide, interlayer, hydrogen or fixed charge. Both of the channel's faces end in Al and Ga. The insulator has just enough extra anions to take the electrons of the faces' cut bonds. The channel is an unstrained, ordered cell of eight atoms, and not a random alloy. The insulator was melted and quenched between the faces by the learned potential PET-MAD, with every mass set to 25 u, under restraints that keep the channel whole, its back bonds free of anions, the anions apart and the film unpolarised. Then r²SCAN relaxed it for up to about eight steps at one k-point, with the channel's inner planes held, and lined up the two sides by the potentials at their atoms. The insulator's edges are medians over 6 cells of the glass alone, which PET-MAD quenched and r²SCAN relaxed. They are from PBE0 with 1/ε∞ of exact exchange, in one snapshot of PET-MAD's zero-point and 300 K vibrations. The channel's edges are HSE06's at r²SCAN's lattice, with the valence edge raised as spin–orbit coupling raises r²SCAN's. The code is our DFT code, but for the channel's lattice and spin–orbit shift and the glass's ε∞, which are VASP's. The optical permittivity is from r²SCAN in VASP.", "check_against_measurements": {"summary": "This method failed its check, against internal photoemission from one group on 12 channels and photoemission from seven groups on silicon. Between channels, a change in the insulator's conduction edge over the channel's valence edge was 0.68 eV off (root mean square), where 0.5 was allowed and predicting no change gives 0.70. A change of insulator was 0.69 eV off for electrons, against 0.64, and 0.87 for holes, against 0.92. Without silica, both were about twice as far off as predicting no change. Against internal photoemission, the conduction edges of insulators other than silica lay 0.5 eV too low on silicon, on average, and 0.5 eV too high on germanium. Barriers for holes were 0.7 eV too high on average, and Al₂O₃'s and HfO₂'s on silicon 0.9 to 2.3 eV too high. Nine of the alloy channels weren't compared, SiGe among them. The channel's gap, which the barrier for electrons subtracts, is unchecked, as are the density, the permittivity and the bonds.", "properties": {}}, "caveats": ["The potential feels no long-range field, and it sets where the ions near the interface end up, and so the interface's dipole. Melting eight pairs again in r²SCAN moved their mean barriers by up to 0.7 eV, and the standard errors leave that out.", "A stack has a gap if r²SCAN gives it over 0.3 eV at its one k-point. The others are averaged in, and the mean is unsound if they are the majority.", "By our own rule, a cell is partly crystallised if its cations' strongest Bragg peak is over half a perfect crystal's. Glassy ones have 0.15 to 0.4 of it, and some lie between.", "The hybrid's gaps of these glasses can miss those of real films by about 2 eV either way. Silica's is 9.9 eV against a measured 8.9 (Afanas'ev and Stesmans, 2000)."], "percent_of_stacks_with_a_gap": 100.0, "channel_gap_ev": 1.736, "values": {"electron_barrier_ev": 0.636, "hole_barrier_ev": 2.348, "insulator_gap_ev": 4.72, "density_g_cm3": 5.566, "optical_permittivity": 4.765}, "standard_errors_of_sampling": {"electron_barrier_ev": 0.077, "hole_barrier_ev": 0.109, "insulator_gap_ev": 0.104, "density_g_cm3": 0.056, "optical_permittivity": 0.052}, "standard_deviation_between_stacks_ev": 0.217, "with_the_glass_edges_from": {"r2scan": {"electron_barrier_ev": 0.251, "hole_barrier_ev": 1.635}, "hse06": {"electron_barrier_ev": 0.592, "hole_barrier_ev": 2.208}, "dielectric_dependent_pbe0_at_rest": {"electron_barrier_ev": 0.808, "hole_barrier_ev": 2.374}}, "partly_crystallised_but_counted_with_the_rest": {"stacks": "1 of 10", "cells_of_the_glass": "0 of 6"}, "definitions": "The barrier for holes is the channel's valence edge less the insulator's, and that for electrons is the insulator's conduction edge less the channel's. By our own rule, the glass's valence edge passes over one filled level for every 20 anions, which in oxides usually puts it 0.2 to 0.7 eV under the highest, and with nitrogen can put it further. Its conduction edge passes over up to as many empty levels that are spread over fewer than ten atoms.", "run_times": ["r²SCAN and HSE06 on the channel's crystal in our DFT code (8 atoms): 41 s on 16 vCPUs (AMD EPYC).", "melt, quench and vibrations of the glass with PET-MAD, 6 runs (99 atoms): 1,771 to 2,598 s each on 4 vCPUs (AMD EPYC).", "r²SCAN relaxation of the glass in our DFT code, 6 runs (99 atoms): 144 to 706 s each on 16 vCPUs (AMD EPYC, Intel Xeon).", "levels of the glass in our DFT code, once with HSE06 and twice with dielectric-dependent PBE0, 6 runs (99 atoms): 232 to 446 s each on 16 vCPUs (AMD EPYC, Intel Xeon).", "melt and quench of the insulator on the channel with PET-MAD, 10 runs (227 atoms): 997 to 1,255 s each on 16 vCPUs (AMD EPYC).", "r²SCAN relaxation of the stack in our DFT code, 10 runs (227 atoms): 171 to 513 s each on 16 vCPUs (AMD EPYC, Intel Xeon)."]}